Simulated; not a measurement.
{"series": "The ions of Al(tBu)Clₙ, in the gas", "what_changes": "the number of Cl ligands, n", "about": "These values are gathered from the members' own records, and the series may have further members that aren't given here. A pair of members is compared in the methods that have both. The methods disagree on it if two put it in opposite orders, each by more than any stated margin, and it's otherwise too close to tell if one is within that margin. Signs are counted likewise. A percentage is null where the mean size is within the margin. Agreement between methods doesn't show that they're right.", "quantities": [{"quantity": "the vertical ionisation energy, in eV", "methods_and_checks": ["Single points in PySCF, in a triple-zeta basis with diffuse functions (quadruple zeta for CCSD(T)), on ωB97X-D3(BJ) structures, with a shared spin–orbit shift and, unless the value is vertical, zero-point energy. A member may never have been made. The check that follows covers only the members that are marked as within it. On 58 measured vertical ionisation energies of main-group molecules (all closed-shell, and mostly halides, hydrides and organics), ωB97M-V is off by a mean of 0.14 eV (1.3%), which passes the limit of 3% that was set beforehand, as do its trends."], "members": [{"member": "Al(tBu)", "note": "It's within the check.", "ωB97M-V": 7.19, "PBE0-D3(BJ)": 7.08, "r²SCAN-D4": 7.01, "B2GP-PLYP-D3(BJ)": 7.15, "CCSD(T)": 7.34}, {"member": "Al(tBu)Cl2", "note": "It's within the check.", "ωB97M-V": 9.62, "PBE0-D3(BJ)": 9.41, "r²SCAN-D4": 9.22, "B2GP-PLYP-D3(BJ)": 9.59, "CCSD(T)": 9.71}], "agreement": {"margin": 0.05, "all methods": {"on_each_member's_sign": {"agree": 2, "disagree": 0}, "on_each_pair's_order": {"agree": 1, "disagree": 0}}, "PBE0-D3(BJ) against ωB97M-V": {"on_each_member's_sign": {"agree": 2, "disagree": 0}, "on_each_pair's_order": {"agree": 1, "disagree": 0}, "mean_difference": -0.16, "mean_absolute_difference_as_percent_of_the_mean_size": 1.9, "mean_absolute_difference_in_changes_between_members_as_percent_of_their_mean_size": 4.1}, "r²SCAN-D4 against ωB97M-V": {"on_each_member's_sign": {"agree": 2, "disagree": 0}, "on_each_pair's_order": {"agree": 1, "disagree": 0}, "mean_difference": -0.29, "mean_absolute_difference_as_percent_of_the_mean_size": 3.5, "mean_absolute_difference_in_changes_between_members_as_percent_of_their_mean_size": 9.1}, "B2GP-PLYP-D3(BJ) against ωB97M-V": {"on_each_member's_sign": {"agree": 2, "disagree": 0}, "on_each_pair's_order": {"agree": 1, "disagree": 0}, "mean_difference": -0.035, "mean_absolute_difference_as_percent_of_the_mean_size": 0.4, "mean_absolute_difference_in_changes_between_members_as_percent_of_their_mean_size": 0.4}, "CCSD(T) against ωB97M-V": {"on_each_member's_sign": {"agree": 2, "disagree": 0}, "on_each_pair's_order": {"agree": 1, "disagree": 0}, "mean_difference": 0.12, "mean_absolute_difference_as_percent_of_the_mean_size": 1.4, "mean_absolute_difference_in_changes_between_members_as_percent_of_their_mean_size": 2.5}}}, {"quantity": "the adiabatic ionisation energy, in eV", "methods_and_checks": ["Single points in PySCF, in a triple-zeta basis with diffuse functions (quadruple zeta for CCSD(T)), on ωB97X-D3(BJ) structures, with a shared spin–orbit shift and, unless the value is vertical, zero-point energy. A member may never have been made. Each ion has the lowest form that any start reached. Other isomers weren't searched for, and may lie lower. The check that follows covers only the members that are marked as within it. On 34 measured adiabatic ionisation energies of main-group molecules (mostly small hydrides, halides and alkyls, and none of Ga, In, Sn or Zn), ωB97M-V is off by a mean of 0.16 eV (1.6%), which passes the limit of 3% that was set beforehand, as do its trends."], "members": [{"member": "Al(tBu)", "note": "It's within the check.", "ωB97M-V": 6.91, "PBE0-D3(BJ)": 6.83, "r²SCAN-D4": 6.78, "B2GP-PLYP-D3(BJ)": 6.92, "CCSD(T)": 7.11}, {"member": "Al(tBu)Cl2", "note": "It's within the check.", "ωB97M-V": 8.67, "PBE0-D3(BJ)": 8.47, "r²SCAN-D4": 8.35, "B2GP-PLYP-D3(BJ)": 8.67, "CCSD(T)": 8.78}], "agreement": {"margin": 0.05, "all methods": {"on_each_member's_sign": {"agree": 2, "disagree": 0}, "on_each_pair's_order": {"agree": 1, "disagree": 0}}, "PBE0-D3(BJ) against ωB97M-V": {"on_each_member's_sign": {"agree": 2, "disagree": 0}, "on_each_pair's_order": {"agree": 1, "disagree": 0}, "mean_difference": -0.14, "mean_absolute_difference_as_percent_of_the_mean_size": 1.8, "mean_absolute_difference_in_changes_between_members_as_percent_of_their_mean_size": 6.8}, "r²SCAN-D4 against ωB97M-V": {"on_each_member's_sign": {"agree": 2, "disagree": 0}, "on_each_pair's_order": {"agree": 1, "disagree": 0}, "mean_difference": -0.225, "mean_absolute_difference_as_percent_of_the_mean_size": 2.9, "mean_absolute_difference_in_changes_between_members_as_percent_of_their_mean_size": 10.8}, "B2GP-PLYP-D3(BJ) against ωB97M-V": {"on_each_member's_sign": {"agree": 2, "disagree": 0}, "on_each_pair's_order": {"agree": 1, "disagree": 0}, "mean_difference": 0.005, "mean_absolute_difference_as_percent_of_the_mean_size": 0.1, "mean_absolute_difference_in_changes_between_members_as_percent_of_their_mean_size": 0.6}, "CCSD(T) against ωB97M-V": {"on_each_member's_sign": {"agree": 2, "disagree": 0}, "on_each_pair's_order": {"agree": 1, "disagree": 0}, "mean_difference": 0.155, "mean_absolute_difference_as_percent_of_the_mean_size": 2.0, "mean_absolute_difference_in_changes_between_members_as_percent_of_their_mean_size": 5.1}}}, {"quantity": "the peak of the total cross section for ionisation by electrons, in Å²", "methods_and_checks": ["The binary-encounter-Bethe (BEB) model, on PySCF's Hartree–Fock orbitals with its threshold moved to DFT's ionisation energy, or on G₀W₀'s levels from ωB97X-D3(BJ). Both have core potentials beyond Ne. On 13 measured peak cross sections of main-group molecules (etchants, CO2 and halides of Si, Ga, Ge and Sn), BEB on Hartree–Fock's levels is off by a mean of 1.54 Å² (20.6%), and it misses the limits that were set beforehand (20% in values, 50% in their differences, and 85% of those with the right sign). On those 13, BEB on G₀W₀'s levels is off by 22.7%, and misses the limits too. On 7 more (alcohols, oxides of nitrogen and C2H2), which are too few to judge, the two are off by 12.5% and 20.6%, or 16.1% and 19.5% with a rough value for SiMe4."], "members": [{"member": "Al(tBu)", "BEB on Hartree–Fock's levels": 14.9, "BEB on G₀W₀'s levels": 16.1}, {"member": "Al(tBu)Cl2", "BEB on Hartree–Fock's levels": 19.1, "BEB on G₀W₀'s levels": 21.2}], "agreement": {"BEB on G₀W₀'s levels against BEB on Hartree–Fock's levels": {"on_each_member's_sign": {"agree": 2, "disagree": 0}, "on_each_pair's_order": {"agree": 1, "disagree": 0}, "mean_difference": 1.65, "mean_absolute_difference_as_percent_of_the_mean_size": 9.7, "mean_absolute_difference_in_changes_between_members_as_percent_of_their_mean_size": 21.4}}}, {"quantity": "the mean static electronic polarisability, in Å³", "methods_and_checks": ["ωB97M-V without its VV10 term, in PySCF, with all electrons in x2c-TZVPPall and diffuse functions. The polarisability is the electronic part alone, from the dipole in small static fields. The check that follows covers only the members that are marked as within it. On 16 measured polarisabilities (of hydrides, halides, three metallocenes and OsO4), ωB97M-V is off by a mean of 0.31 Å³ (3.6%), which passes the limit of 6% that was set beforehand, as do its trends."], "members": [{"member": "Al(tBu)", "ωB97M-V": 14.5}, {"member": "Al(tBu)Cl2", "ωB97M-V": 15.2}]}]}